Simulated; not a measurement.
{"formula": "Y3NiIr2Al3", "space_group": "P-62m", "property": "Bader charges", "method": {"name": "r²SCAN, with Bader's analysis of the density", "program": "our DFT code", "known_error": "In our tests on over 100 crystals, our DFT code's and VASP's mean charges of an element differed by 0.01 e in the median, and by about 0.3 e at most, in perchlorates, where our DFT code's match a calculation with all the electrons."}, "notes": ["A Bader charge is not an oxidation state: in a salt it's usually smaller, and in an alloy it also counts how the atoms share the space.", "Our own script averages the atoms' charges, and gives any maximum of the density on a bond between two like atoms of a non-metal or metalloid to those atoms.", "Electrons between the atoms, as in an electride, count as an atom's unless the density has a maximum there.", "The values leave out spin–orbit coupling."], "structure": {"cell": {"a": 6.896, "c": 4.063}, "sites": [["Y", "3f", 0.4094, 0, 0], ["Ni", "1a", 0, 0, 0], ["Ir", "2d", "1/3", "2/3", 0.5], ["Al", "3g", 0.7665, 0, 0.5]], "relaxed_in": "r²SCAN", "starting_structure": "a calculated one from the Open Quantum Materials Database"}, "values": {"mean_charges_e": {"Y": 1.65, "Ni": -2.75, "Ir": -2.77, "Al": 1.11}, "mean_basin_volumes_Å3": {"Y": 14.6, "Ni": 26.1, "Ir": 31.6, "Al": 11.4}}, "ground_state": {"method": "r²SCAN", "program": "our DFT code", "energy_above_hull_meV_per_atom": 39, "magnetic_order": "none"}, "run_times": {"this_property": ["Our DFT code, r²SCAN single point with Bader charges (9 atoms, 588 k-points): 29 s on 4 vCPUs (AMD EPYC)."]}}